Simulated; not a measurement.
{"formula": "Sr2MgSnS5", "space_group": "Cmc2_1", "property": "relaxed structure and formation energy", "method": {"name": "r²SCAN", "program": "dft", "known_error": "On compounds other than oxides and halides in our tests, it missed measured formation enthalpies by 0.06 eV per atom and volumes by 1.6% on average. Its competing phases and elements may have used any of our builds. Put on one zero, their energies agreed within 0.13 meV per atom in nine of ten, but about one magnetic run in fifty ended in another state."}, "notes": ["A learned potential took the relaxation's first steps, and DFT finished it. No distortion of lower symmetry was looked for, except any that an order of spins or orbitals brings, so the crystal may be unstable against one.", "The values with spin–orbit coupling rest on a further run, with no atom moved. All the others leave it out.", "The hull is built from a list of measured and predicted phases of these elements, in the same method. Most of those were relaxed by a learned potential and then loosely by DFT, which in a few left the potential's cell as it was.", "A label such as Sr1 counts that element's sites, in the structure's order.", "Our list of phases has no other structure of this formula, so none was compared."], "values": {"formation_energy_eV_per_atom": -1.585, "energy_above_hull_meV_per_atom": 67, "cohesive_energy_eV_per_atom": 4.18, "band_gap_eV": 1.0, "gap_is_direct": true, "least_direct_gap_eV": 1.0, "density_g_per_cm3": 3.67, "volume_Å3_per_atom": 24.06, "magnetic_order": "none", "formation_energy_with_spin_orbit_eV_per_atom": -1.584, "band_gap_with_spin_orbit_eV": 0.99, "least_direct_gap_with_spin_orbit_eV": 0.99, "dimensions_of_bonding": 3, "is_polar": true, "nearest_neighbours_Å": {"Sn–S": 2.36, "Mg–S": 2.44, "Sr–S": 2.94}, "neighbours": {"Sr1 and Sr2": "8 S at 2.94 to 3.49 Å", "Mg": "5 S (1 at 2.44, 2 at 2.54 and 2 at 2.81 Å) [MgS₅ square pyramid]", "Sn": "4 S (1 at 2.36, 1 at 2.39 and 2 at 2.45 Å) [SnS₄ tetrahedron, angles 98 to 116°]", "S1": "2 Sn at 2.45 Å (106° apart) and 2 Sr at 3.33 and 3.49 Å", "S2": "2 Mg at 2.54 Å (101° apart) and 3 Sr (2 at 2.99 and 1 at 3.02 Å)", "S3": "1 Sn at 2.39 Å, 2 Mg at 2.81 Å and 3 Sr (2 at 3.28 and 1 at 3.44 Å)", "S4": "1 Mg at 2.44 Å and 4 Sr (2 at 2.94 and 2 at 3.00 Å)", "S5": "1 Sn at 2.36 Å and 4 Sr (2 at 3.14 and 2 at 3.25 Å)"}, "shortest_distances_of_other_pairs_Å": {"Mg–Sn": 3.73, "Sr–Mg": 3.79, "Sr–Sr": 3.91, "Mg–Mg": 3.91, "Sn–Sn": 3.91, "Sr–Sn": 3.97}, "lowest_mixture_of_other_formulas": [{"formula": "Sr2SnS4", "space_group": "Pnma", "share_of_atoms": 0.778, "formation_energy_eV_per_atom": -1.646, "structure_is_by_analogy": true}, {"formula": "MgS", "space_group": "Fm-3m", "share_of_atoms": 0.222, "formation_energy_eV_per_atom": -1.677, "structure_is_from": "the Materials Project"}], "energy_above_that_mixture_meV_per_atom": 67}, "structure": {"cell": {"a": 3.914, "b": 18.247, "c": 12.132}, "sites": [["Sr", "4a", 0, 0.1267, 0], ["Sr", "4a", 0, 0.133, 0.3655], ["Mg", "4a", 0, 0.2244, 0.6457], ["Sn", "4a", 0, 0.4398, 0.2332], ["S", "4a", 0, 0.0389, 0.6158], ["S", "4a", 0, 0.2922, 0.0144], ["S", "4a", 0, 0.3167, 0.3003], ["S", "4a", 0, 0.3561, 0.6786], ["S", "4a", 0, 0.4993, 0.9044]], "relaxed_in": "r²SCAN", "before_relaxation": {"source": "a calculated one from the Alexandria database", "space_group": "Cmc2_1", "cell": {"a": 3.928, "b": 18.483, "c": 12.133}, "sites": [["Sr", "4a", 0, 0.1277, 0], ["Sr", "4a", 0, 0.1316, 0.366], ["Mg", "4a", 0, 0.2244, 0.6452], ["Sn", "4a", 0, 0.4392, 0.2319], ["S", "4a", 0, 0.038, 0.6128], ["S", "4a", 0, 0.2918, 0.0127], ["S", "4a", 0, 0.3169, 0.2998], ["S", "4a", 0, 0.3552, 0.6788], ["S", "4a", 0, 0.4999, 0.9046]]}}, "notes_on_the_results": {"notes": ["Through its 8 S, Sr1 shares faces with 3 Sr, edges with 3 Sr, 3 Mg and 2 Sn, and corners with 4 Sr, 2 Mg and 2 Sn. Through its 8 S, Sr2 shares faces with 3 Sr, edges with 3 Sr and 3 Mg, and corners with 4 Sr, 2 Mg and 5 Sn. Through its 5 S, Mg shares edges with 6 Sr and 2 Mg, and corners with 4 Sr and 2 Sn. Through its 4 S, Sn shares edges with 2 Sr, and corners with 7 Sr, 2 Mg and 2 Sn (Sn–S–Sn 106°).", "The formation energy is relative to fcc Sr (ferromagnetic in r²SCAN, unlike the real metal; the moments lower that metal by about 8 meV per Sr atom), hcp Mg, grey Sn and orthorhombic S₈.", "The Sr₂SnS₄ in the mixture lies 16 meV per atom below a measured form, which is in space group Ama2 (COD 1536641).", "No moments survive from a start with parallel spins.", "The band gap is direct, at Γ.", "At its size, the gap in r²SCAN is typically 20 to 40% too narrow, by our tests, and can be under half the real one."]}, "run_times": {"relaxation_and_ground_state": ["The learned potential PET-MAD, first guess at the structure, which DFT may not use (18 atoms): 20 s on 4 vCPUs (AMD EPYC).", "r²SCAN single point, 3 runs (18 atoms): from 22 s (40 k-points) to 32 s (80 k-points) on 4 vCPUs (AMD EPYC), summing to 83 s.", "r²SCAN relaxation (18 atoms, 81 k-points, 6 steps): 20 s on 16 vCPUs (AMD EPYC).", "r²SCAN single point with band energies (18 atoms, 80 k-points, bands at 86 k-points): 28 s on 16 vCPUs (AMD EPYC).", "r²SCAN single point with band energies (18 atoms, 80 k-points, bands at 9 k-points): 33 s on 4 vCPUs (AMD EPYC).", "r²SCAN+SOC single point with band energies (18 atoms, 40 k-points, bands at 10 k-points): 31 s on 16 vCPUs (AMD EPYC).", "Together these used 30 vCPU-minutes."]}}